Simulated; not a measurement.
{"formula": "Cu3MnTe4", "space_group": "P-43m", "property": "relaxed structure and formation energy", "method": {"name": "r²SCAN+rVV10", "program": "dft"}, "notes": ["A learned potential took the relaxation's first steps, and DFT finished it. No distortion of lower symmetry was looked for, except any that an order of spins or orbitals brings, so the crystal may be unstable against one.", "The values with spin–orbit coupling rest on a further run, with no atom moved and the spins started along c. All the others leave it out.", "The hull is built from a list of measured and predicted phases of these elements, in the same method. Most of those were relaxed by a learned potential and then loosely by DFT, which in a few left the potential's cell as it was.", "In our tests the cohesive energies of 22 transition metals missed by 0.4 eV per atom on average, and a compound carries its elements' errors in proportion.", "The states at the Fermi level are averaged over about 0.1 eV.", "The formation energy is relative to fcc Cu, antiferromagnetic δ-Mn (lower in r²SCAN+rVV10 than its usual form) and trigonal Te.", "Our list of phases has no other structure of this formula, so none was compared.", "r²SCAN+rVV10 can give a metal moments that are too large, or that the real one lacks, and can choose the wrong order."], "values": {"formation_energy_eV_per_atom": -0.178, "energy_above_hull_meV_per_atom": 29, "cohesive_energy_eV_per_atom": 3.41, "band_gap_eV": 0.0, "states_at_fermi_level_per_eV_per_atom": 0.52, "unenhanced_sommerfeld_coefficient_mJ_per_K2_per_mol_of_atoms": 1.24, "density_g_per_cm3": 6.59, "volume_Å3_per_atom": 23.8, "magnetic_order": "antiferromagnetic", "kind_of_order_is_decided_in_this_method": true, "net_moment_μB_per_formula_unit": 0.0, "formation_energy_with_spin_orbit_eV_per_atom": -0.176, "band_gap_with_spin_orbit_eV": 0.0, "states_at_fermi_level_with_spin_orbit_per_eV_per_atom": 0.5, "dimensions_of_bonding": 3, "is_polar": false, "nearest_neighbours_Å": {"Cu–Te": 2.56, "Mn–Te": 2.68}, "neighbours": {"Cu": "4 Te at 2.56 Å and 2 Mn at 2.88 Å [CuTe₄ tetrahedron, angles 106 to 117°]", "Mn": "4 Te at 2.68 Å and 6 Cu at 2.88 Å [MnTe₄ tetrahedron]", "Te": "3 Cu at 2.56 Å and 1 Mn at 2.68 Å"}, "lowest_mixture_of_other_formulas": [{"formula": "Cu5Te4", "space_group": "Pmm2", "share_of_atoms": 0.562, "formation_energy_eV_per_atom": -0.076, "structure_is_from": "our own calculations"}, {"formula": "CuMn2Te4", "space_group": "Fd-3m", "share_of_atoms": 0.438, "formation_energy_eV_per_atom": -0.376, "structure_is_by_analogy": true}], "energy_above_that_mixture_meV_per_atom": 29}, "structure": {"cell": {"a": 5.753}, "sites": [["Cu", "3c", 0, 0.5, 0.5], ["Mn", "1b", 0.5, 0.5, 0.5], ["Te", "4e", 0.2311, 0.2311, 0.2311]], "relaxed_in": "r²SCAN+rVV10", "before_relaxation": {"source": "a calculated one, made by putting other elements into a structure from the Materials Project or the Crystallography Open Database and relaxing it with the learned potential PET-OMat", "space_group": "P-43m", "cell": {"a": 5.931}, "sites": [["Cu", "3c", 0, 0.5, 0.5], ["Mn", "1b", 0.5, 0.5, 0.5], ["Te", "4e", 0.2474, 0.2474, 0.2474]]}}, "notes_on_the_results": {"notes": ["Through its 4 Te, Cu shares edges with 2 Mn, and corners with 8 Cu (Cu–Te–Cu 105°). Through its 4 Te, Mn shares edges with 6 Cu.", "The relaxed crystal is itself among the listed phases, one built by analogy with a form of Cu₃VTe₄."], "on_the_method": {"known_error": "On compounds with a large volume per atom in our tests, it missed measured formation enthalpies by 0.06 eV per atom and volumes by 1.7% on average. Its competing phases and elements may have used any of our builds. Put on one zero, their energies agreed within 0.13 meV per atom in nine of ten, but about one magnetic run in fifty ended in another state."}}, "run_times": {"relaxation_and_ground_state": ["r²SCAN+rVV10 single point, 14 runs (spin-polarised): from 9 s (8 atoms, 54 k-points, light settings) to 24 s (8 atoms, 500 k-points) on 4 vCPUs (AMD EPYC), summing to 3.3 min.", "r²SCAN+rVV10 single point, 5 runs (spin-polarised): from 12 s (16 atoms, 128 k-points, light settings) to 39 s (32 atoms, 64 k-points, light settings) on 16 vCPUs (AMD EPYC), summing to 1.8 min.", "r²SCAN+rVV10 relaxation, 6 runs (spin-polarised): from 18 s (8 atoms, 256 k-points, 6 steps) to 48 s (16 atoms, 6×6×6 k-mesh, 4 steps) on 16 vCPUs (AMD EPYC), summing to 2.9 min.", "r²SCAN+rVV10 single point with band energies (16 atoms, 6×6×6 k-mesh, bands at 29 k-points, spin-polarised): 38 s on 16 vCPUs (AMD EPYC).", "r²SCAN+rVV10 single point with density of states (16 atoms, 4×4×4 k-mesh, 8×8×8 k-mesh for the density of states, spin-polarised): 22 s on 16 vCPUs (AMD EPYC).", "r²SCAN+rVV10+SOC single point with density of states (16 atoms, 4×4×4 k-mesh, 8×8×8 k-mesh for the density of states): 71 s on 16 vCPUs (AMD EPYC).", "Together these used 2.0 vCPU-hours."]}}